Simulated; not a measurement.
{"formula": "K2TlRuBr6", "space_group": "P-1", "property": "refractive index and optical absorption", "method": {"name": "r²SCAN+rVV10 by independent particles, moved to HSE06's gap, without excitons, local fields, phonons or spin–orbit coupling", "program": "dft", "known_error": "We have no test on magnets, and in our tests on 54 other crystals with direct gaps over 1.2 eV, it missed the refractive index measured below the gap by 3% on average."}, "notes": ["Spin–orbit coupling, which is left out, may change the gap and this spectrum.", "The onsets share the error of HSE06's gap. In our one test on a magnet of a 4d or 5d metal HSE06's gap was about 2 eV wider than the measured one, and in 44 magnetic insulators of 3d metals it missed by 0.7 eV on average.", "The remaining notes are on the crystal's structure and ground state.", "Without a U, the gap in r²SCAN+rVV10 of a compound with moments on an open d shell can be several times too narrow.", "The magnetic orders were compared without spin–orbit coupling, which is strong on Ru, and can change which is lowest.", "r²SCAN+rVV10 can choose the wrong magnetic order, or give one to a crystal that really has none."], "caution": "Some of these results are doubtful; see the notes after them.", "values": {"refractive_index_at_long_wavelengths": 2.05, "electronic_permittivity": 4.21, "refractive_index_at_589_nm": 2.18, "refractive_index_at_589_nm_by_polarisation": {"at 56° from a": 1.99, "at 35° from a": 2.23, "at 27° from c": 2.32}, "birefringence_at_long_wavelengths": 0.066, "birefringence_at_589_nm": 0.322, "abbe_number": null, "onset_of_direct_absorption_at_1_per_μm_eV": 1.98, "onset_above_band_gap_eV": 0.18, "onset_of_direct_absorption_at_10_per_μm_eV": 2.87, "direct_absorption_at_589_nm_per_μm": 6.8, "efficiency_of_an_ideal_solar_cell_0.5_μm_thick_by_direct_absorption_percent": 16.0}, "structure": {"cell": {"a": 7.255, "b": 7.518, "c": 7.556, "alpha": 65.2, "beta": 65.11, "gamma": 64.63}, "sites": [["K", "2i", 0.2581, 0.2557, 0.2672], ["Tl", "1a", 0, 0, 0], ["Ru", "1h", 0.5, 0.5, 0.5], ["Br", "2i", 0.188, 0.3607, 0.6863], ["Br", "2i", 0.2818, 0.8127, 0.628], ["Br", "2i", 0.3795, 0.6867, 0.1833]], "relaxed_in": "r²SCAN+rVV10", "starting_structure": "a calculated one from the Alexandria database"}, "ground_state": {"method": "r²SCAN+rVV10", "program": "dft", "energy_above_hull_meV_per_atom": 55, "magnetic_order": "antiferromagnetic"}, "notes_on_the_results": {"notes": ["Every transition is moved up by 1.36 eV, which makes the least direct gap 1.98 eV, as in HSE06. The band gap in HSE06 is 1.80 eV, and without phonons nothing is absorbed between the two.", "The transition across r²SCAN+rVV10's least direct gap is weak: its Kane energy 2|p|²/m is 0.03 eV, as a mean over polarisations. The first transition at that point whose mean Kane energy is 1 eV or more lies 1.91 eV higher.", "The polarisations' onsets lie close together: their spread, from where one reaches 1 per μm to where all do, is 0.07 eV.", "Up to 9 eV, the mean ε₂, smoothed by 0.1 eV, has 6 peaks, of which the lowest in energy and the most prominent are 0.87 at 2.1 eV, 3.2 at 4.2 eV, 4.3 at 5.0 eV and 4.5 at 6.9 eV.", "Light of 589 nm lies above the direct gap, so the index there is the real part of a complex one, which we haven't tested and which can change fast with the wavelength. The mean index doesn't rise from 656 nm to 486, where it is 2.24 and 2.10, so it has no Abbe number.", "Sunlight (AM1.5G) offers 19.7 mA/cm² above the band gap of 1.80 eV, of which a film 500 nm thick on a mirror, with no reflection at its front, absorbs 11.7 by direct transitions. With only the radiative loss of a perfect absorber with that gap, a film's efficiency would be 16.0%. That is as uncertain as the absorption near the edge.", "The shift exceeds the gap that it corrects, so the strength of the absorption near the edge is uncertain. Where that absorption is strong, the index is uncertain too, even at long wavelengths. In a magnet one shift for all transitions is crude, and those within an ion's own shell, which colour many such crystals, are missing. With Tl, spin–orbit coupling could lower the edge by anything from almost nothing to about 1.2 eV, and no value from this spectrum is corrected for that. If p, d or f levels of Tl form a band edge, spin–orbit coupling mixes them, which can brighten a weak or forbidden transition, though not one that parity forbids.", "The remaining notes are on the crystal's structure and ground state.", "The crystal's relaxation began in space group R-3 with 10 atoms in the primitive cell, and didn't keep that symmetry."]}, "run_times": {"this_property": ["HSE06 single point with band energies (20 atoms, 12 k-points, bands at 7 k-points, spin-polarised): 60 s on 32 vCPUs (Intel Xeon).", "r²SCAN+rVV10 single point with independent-particle optics (20 atoms, 108 k-points, 211 bands, k·p interpolation between the k-points, spin-polarised): 4.4 min on 16 vCPUs (Intel Xeon).", "r²SCAN+rVV10 single point with independent-particle optics (20 atoms, 108 k-points, 1 k-point for the optics, 43 empty bands, spin-polarised): 3.6 min on 16 vCPUs (Intel Xeon).", "Together these used 2.7 vCPU-hours."]}}